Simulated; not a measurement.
{"formula": "Ti2NiIr", "space_group": "Fm-3m", "property": "Bader charges", "method": {"name": "r²SCAN, with Bader's analysis of the density", "program": "our DFT code", "known_error": "In our tests on over 100 crystals, our DFT code's and VASP's mean charges of an element differed by 0.01 e in the median, and by about 0.3 e at most, in perchlorates, where our DFT code's match a calculation with all the electrons."}, "notes": ["A Bader charge is not an oxidation state: in a salt it's usually smaller, and in an alloy it also counts how the atoms share the space.", "Our own script averages the atoms' charges, and gives any maximum of the density on a bond between two like atoms of a non-metal or metalloid to those atoms.", "Electrons between the atoms, as in an electride, count as an atom's unless the density has a maximum there.", "The values leave out spin–orbit coupling."], "structure": {"cell": {"a": 6.099}, "sites": [["Ti", "8c", 0.25, 0.25, 0.25], ["Ni", "4a", 0, 0, 0], ["Ir", "4b", 0.5, 0.5, 0.5]], "relaxed_in": "r²SCAN", "starting_structure": "a calculated one from the Alexandria database"}, "values": {"mean_charges_e": {"Ti": 1.46, "Ni": -0.73, "Ir": -2.2}, "mean_basin_volumes_Å3": {"Ti": 9.4, "Ni": 14.4, "Ir": 23.5}}, "ground_state": {"method": "r²SCAN", "program": "our DFT code", "energy_above_hull_meV_per_atom": 37, "magnetic_order": "none"}, "run_times": {"this_property": ["Our DFT code, r²SCAN single point with Bader charges (4 atoms, 16×16×16 k-mesh): 13 s on 4 vCPUs (Intel Xeon)."]}}